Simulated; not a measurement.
{"formula": "Na2O2", "space_group": "P-62m", "property": "relaxed structure and ground state", "method": {"name": "LAK", "program": "VASP 6.6.1", "in_general": "The crystal is relaxed with density functional theory in VASP, a plane-wave PAW code, using LAK, a meta-GGA functional, with spin. DFT starts from a learned potential's guess (PET-MAD or PET-OMat) where that lies near the starting structure, and from the starting structure too where the guess goes far. A few collinear magnetic orders are tried wherever a moment survives, and the relaxation keeps the starting symmetry unless such an order lowers it. All this is at 0 K, for perfectly ordered crystals, without zero-point energy, spin–orbit coupling, a Hubbard U or long-range dispersion forces. VASP gives the energies, forces and stresses, and our own optimiser moves the atoms and the cell, with the stress corrected for the finite cutoff."}, "notes": ["Its formula, as written here, counts as 2 formula units."], "structure": {"cell": {"a": 6.125, "c": 4.401}, "sites": [["Na", "3f", 0.3, 0, 0], ["Na", "3g", 0.6341, 0, 0.5], ["O", "2e", 0, 0, 0.3265], ["O", "4h", "1/3", "2/3", 0.1758]], "relaxed_in": "LAK", "starting_structure": "a measured one from the Crystallography Open Database", "before_relaxation": {"space_group": "P-62m", "cell": {"a": 6.22, "c": 4.47}, "sites": [["Na", "3f", 0.276, 0, 0], ["Na", "3g", 0.634, 0, 0.5], ["O", "2e", 0, 0, 0.333], ["O", "4h", "1/3", "2/3", 0.167]]}}, "values": {"volume_Å3_per_atom": 11.92, "density_g_per_cm3": 2.72, "formation_energy_eV_per_atom": -1.272, "band_gap_eV": 2.57, "least_direct_gap_eV": 3.03, "magnetic_order": "none"}, "measured": ["Measured at an unlisted temperature: a = 6.220 Å and c = 4.470 Å (Tallman et al., Journal of the American Chemical Society 79, 2979, 1957; COD 4124685). The relaxed volume is 4.5% smaller. In the measured cell, the relaxed fractional coordinates put every atom within 0.15 Å of its measured place. One O atom's nearest O in the measured crystal lies at 1.49 Å, and in the relaxed one those two lie 1.55 Å apart. Either the calculation or the measurement may be at fault, since published coordinates are often much less sure than the cell."], "notes_on_the_results": {"notes": ["Relaxed Na₂O₂ (its formula unit is taken as NaO): space group P-62m, 12 atoms in the primitive cell, 11.92 Å³ per atom, 2.72 g/cm³", "Neighbours: Na1 has 6 O (4 at 2.29 and 2 at 2.33 Å). Na2 has 6 O (2 at 2.37 and 4 at 2.42 Å). O1 has 1 O at 1.53 Å and 6 Na (3 at 2.33 and 3 at 2.37 Å). O2 has 1 O at 1.55 Å and 6 Na (3 at 2.29 and 3 at 2.42 Å). The shortest Na–Na distance is 3.00 Å.", "DFT ends in this structure both from the starting structure and from a learned potential's guess.", "Formation energy: −1.272 eV per atom, from bcc Na (space group Im-3m) and O₂ molecules.", "Magnetism: no moments survive from a start with parallel spins.", "Band gap (LAK): 2.57 eV, indirect, from Γ to A. The least direct gap is 3.03 eV, at A."]}, "run_times": {"this_calculation": ["VASP, LAK single point, 3 runs (12 atoms): from 2.1 min to 2.2 min (both of those: 36 k-points, spin-polarised, light settings) on 4 vCPUs (AMD EPYC), summing to 6.5 min.", "The learned potential PET-OMat, finite-difference Hessian to precondition DFT's relaxation, 2 runs (12 atoms): 10 to 14 s each on 4 vCPUs (Intel Xeon).", "VASP, LAK relaxation, 2 runs (12 atoms, 36 k-points): 4.0 min (3 steps) and 4.9 min (4 steps) on 4 vCPUs (AMD EPYC).", "VASP, LAK single point with band energies (12 atoms, 80 k-points, bands at 75 k-points): 5.3 min on 4 vCPUs (AMD EPYC).", "Together these used 85 vCPU-minutes."]}}